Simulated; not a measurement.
{"formula": "BaIrF6", "space_group": "R-3m", "property": "relaxed structure and formation energy", "method": {"name": "r²SCAN", "program": "Our DFT code, and our DFT code for spin–orbit coupling, in r²SCAN's locally collinear form", "known_error": "On oxides and halides in our tests, it missed measured formation enthalpies by 0.07 eV per atom and volumes by 1% on average. Its competing phases and elements may have used any of our builds. Put on one zero, their energies agreed within 0.13 meV per atom in nine of ten, but about one magnetic run in fifty ended in another state."}, "notes": ["A learned potential took the relaxation's first steps, and DFT finished it. No distortion of lower symmetry was looked for, except any that an order of spins or orbitals brings, so the crystal may be unstable against one.", "The values with spin–orbit coupling rest on a further run, with no atom moved and the spins started along c. All the others leave it out. In our tests on six compounds, our DFT code and VASP differed by 0.01 eV per atom on average in the coupling's effect on the formation energy.", "The hull is built from a list of measured and predicted phases of these elements, in the same method. Most of those were relaxed by a learned potential and then loosely by DFT, which in a few left the potential's cell as it was.", "In our tests the cohesive energies of 22 transition metals missed by 0.4 eV per atom on average, and a compound carries its elements' errors in proportion.", "The formation energy is relative to bcc Ba, fcc Ir and F₂ molecules.", "The magnetic orders were compared without spin–orbit coupling, which is strong on Ir, and can change which is lowest.", "r²SCAN can choose the wrong magnetic order, or give one to a crystal that really has none."], "caution": "Some of these results are doubtful; see the notes after them.", "structure": {"cell": {"a": 7.487, "c": 7.287}, "sites": [["Ba", "3a", 0, 0, 0], ["Ir", "3b", 0, 0, 0.5], ["F", "18h", 0.1174, 0.8826, 0.666]], "relaxed_in": "r²SCAN", "before_relaxation": {"source": "a calculated one from the Alexandria database", "space_group": "R-3m", "cell": {"a": 7.618, "c": 7.382}, "sites": [["Ba", "3a", 0, 0, 0], ["Ir", "3b", 0, 0, 0.5], ["F", "18h", 0.1172, 0.8828, 0.665]]}}, "values": {"formation_energy_eV_per_atom": -2.722, "energy_above_hull_meV_per_atom": 0, "cohesive_energy_eV_per_atom": 4.53, "band_gap_eV": 0.54, "gap_is_direct": true, "least_direct_gap_eV": 0.54, "density_g_per_cm3": 6.25, "volume_Å3_per_atom": 14.74, "magnetic_order": "ferromagnetic", "kind_of_order_is_decided_in_this_method": false, "net_moment_μB_per_formula_unit": 1.0, "formation_energy_with_spin_orbit_eV_per_atom": -2.759, "band_gap_with_spin_orbit_eV": 0.82, "dimensions_of_bonding": 3, "is_polar": false, "nearest_neighbours_Å": {"Ir–F": 1.94, "Ba–F": 2.8}, "neighbours": {"Ba": "12 F (6 at 2.80 and 6 at 2.87 Å)", "Ir": "6 F at 1.94 Å [IrF₆ octahedron, angles 85 to 95°]", "F": "1 Ir at 1.94 Å and 2 Ba at 2.80 and 2.87 Å"}, "shortest_distances_of_other_pairs_Å": {"Ba–Ir": 3.64}, "lowest_mixture_of_other_formulas": [{"formula": "Ba2IrF8", "space_group": "C2/m", "share_of_atoms": 0.688, "formation_energy_eV_per_atom": -3.074, "structure_is_from": "Alexandria"}, {"formula": "IrF3", "space_group": "R-3c", "share_of_atoms": 0.167, "formation_energy_eV_per_atom": -1.534, "structure_is_from": "the Materials Project"}, {"formula": "IrF6", "space_group": "Pnma", "share_of_atoms": 0.146, "formation_energy_eV_per_atom": -1.634, "structure_is_from": "the Materials Project"}], "energy_above_that_mixture_meV_per_atom": -114}, "measured": ["Measured on BaIrF6 (R-3): volume 14.38 Å³/atom (293 K, diffraction)."], "notes_on_the_results": {"notes": ["The lowest orders that were compared lie within 1 meV per magnetic atom of each other, so in this method the crystal would order only below about 10 K, if at all, unless other pairs of spins couple more strongly.", "Through its 12 F, Ba shares faces with 2 Ir, edges with 6 Ba, and corners with 6 Ir. Through its 6 F, Ir shares faces with 2 Ba, and corners with 6 Ba.", "Another structure of this formula, a measured one (COD 2016268) in space group R-3, lies 4 meV per atom below the crystal, which counts as a tie, and its volume is about 3% smaller.", "The relaxed crystal is itself among the listed phases, one built by analogy with a form of BaRhF₆.", "The magnetic order is undecided, since the lowest states are too close to rank with confidence.", "A distortion to a lower symmetry strains the crystal by up to 2.7% and shifts atoms by up to 0.01 Å, which is averaged out in the structure that is given. Before that averaging, Ir has 6 F (4 at 1.93 and 2 at 1.98 Å).", "The band gap is direct, at the zone-boundary point k = (0.5, 0.5, 0). Both edges of the gap belong to the minority spin. Here k is in the reciprocal axes of the conventional cell.", "Without a U, the gap in r²SCAN of a compound with moments on an open d shell can be several times too narrow.", "Spin–orbit coupling takes its largest spin moment from 0.52 to 0.06 μB.", "The two runs' gaps are 0.85 eV with the coupling and 0.57 eV without it, and the gap that is given adds that change to the ground state's own. The spins' common axis was held where it started, and another may be lower in energy.", "With spin–orbit coupling, Ir's spin density can point many ways within each atom, and r²SCAN has no unique form for that. The run with it takes the locally collinear form, which follows the spin's direction at each point. The gap and Ir's spin can depend strongly on that choice, and on the code. The projected form, which is our DFT code's default and takes only the spin along one axis, tends to give narrower gaps, and the multicollinear form wider ones. None is known to be the most accurate. We haven't tested this form's energies or densities of states against another code."]}, "run_times": {"relaxation_and_ground_state": ["The learned potential PET-MAD, first guess at the structure, which DFT may not use (8 atoms): 14 s on 4 vCPUs (Intel Xeon).", "Our DFT code, r²SCAN single point, 8 runs (spin-polarised): from 9 s (8 atoms, 160 k-points, light settings) to 28 s (8 atoms, 8×8×8 k-mesh, light settings) on 4 vCPUs (AMD EPYC), summing to 2.3 min.", "Our DFT code, r²SCAN single point, 2 runs (spin-polarised): 16 s (32 atoms, 108 k-points, light settings) and 18 s (8 atoms, 10×10×10 k-mesh) on 16 vCPUs (AMD EPYC).", "Our DFT code, r²SCAN relaxation (8 atoms, 320 k-points, spin-polarised, 5 steps): 27 s on 16 vCPUs (AMD EPYC).", "Our DFT code, r²SCAN single point, 6 runs (8 atoms, light settings): from 5 s (250 k-points) to 14 s (160 k-points, spin-polarised) on 4 vCPUs (AMD EPYC), summing to 65 s.", "Our DFT code, r²SCAN single point, 13 runs (spin-polarised): from 8 s (16 atoms, 80 k-points, light settings) to 68 s (32 atoms, 128 k-points, light settings) on 16 vCPUs (AMD EPYC), summing to 4.0 min.", "Our DFT code, r²SCAN relaxation, 3 runs (spin-polarised): from 14 s (16 atoms, 80 k-points, 7 steps) to 27 s (16 atoms, 96 k-points, 10 steps) on 16 vCPUs (AMD EPYC), summing to 60 s.", "Our DFT code, r²SCAN single point with band energies, 2 runs (8 atoms, 360 k-points, spin-polarised): 12 s (bands at 5 k-points) and 28 s (bands at 311 k-points) on 16 vCPUs (AMD EPYC).", "Our DFT code, r²SCAN single point with band energies (8 atoms, 96 k-points, bands at 11 k-points, spin-polarised): 27 s on 4 vCPUs (Intel Xeon).", "Our DFT code, r²SCAN+SOC single point with band energies (8 atoms, 96 k-points, bands at 11 k-points, with a search for the band edges over many further k-points): 3.5 min on 4 vCPUs (Intel Xeon).", "Together these used 2.3 vCPU-hours."]}}